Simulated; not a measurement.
{"formula": "KHfS2F", "space_group": "P2_1/m", "property": "point defect", "of": {"defect": "N on S's site", "site": ["S", "2e", 0.6822, 0.25, 0.9657]}, "method": {"name": "r²SCAN supercell at one k-point, searched from several starting structures in PBEsol, relaxed in VASP, given its energies by single points in our DFT code, corrected for its size, and set against HSE06's band edges", "program": "VASP 6.6.1 for the supercells' structures, with our DFT code for their energies, our DFT code for the band edges and the permittivity, and pydefect 0.10.1 for the correction", "known_error": "Twenty-four acceptors' levels were 0.26 eV from measured ones on average, and mostly too deep, and localised holes were up to 0.8 eV too deep; formation energies were 0.5 eV off for Schottky and Frenkel pairs, nearly all in halides, and a like calculation of neutral oxygen vacancies was 0.8 eV off. All those tests but the oxygen vacancies' had VASP's energies for the supercells, and not our DFT code's. The cells weren't relaxed again in our DFT code, which would usually change the energies only slightly. A capture's relaxation and emission peak are more sensitive to that."}, "notes": ["F₂ and N₂ are taken as no richer than at 1000 K and 1 bar, and all else is at 0 K.", "The remaining notes are on the crystal's structure and ground state.", "The gap in r²SCAN is typically 20 to 30% too narrow, by our tests."], "values": {"host_band_gap_eV": 2.75, "stable_charges": [3, 1, 0, -1], "further_charges_may_be_stable": true, "transition_levels": [{"charges": "+3/+1", "above_valence_band_eV": 0.37, "below_conduction_band_eV": 2.38}, {"charges": "+1/0", "above_valence_band_eV": 0.53, "below_conduction_band_eV": 2.22}, {"charges": "0/-1", "above_valence_band_eV": 0.56, "below_conduction_band_eV": 2.19, "kind": "hole localised at the defect"}], "formation_energy_with_fermi_level_at_valence_band_top_eV": {"+3": null, "+1": null, "0": 2.36, "-1": 2.93}, "formation_energy_with_fermi_level_in_mid_gap_eV": 1.55, "growth_for_these_energies": {"favours_the_defect": "most", "chemical_potentials_from_elements_at_0_K_eV": {"N": -1.03, "S": -1.08}, "in_equilibrium_with": ["N₂ gas at 1000 K and 1 bar", "solid K₂HfS₂F₂ from our own calculations", "solid Hf₂N₂S (structure by analogy)"]}, "unpaired_electrons": {"+3": null, "+1": null, "0": 1, "-1": 0}, "capture_of_a_carrier": {"charge_before": 0, "captures": "electron", "zero_phonon_line_eV": 2.19, "relaxation_energy_eV": 1.01, "mean_phonon_energy_meV": 27, "huang_rhys_factor": 38.0, "classical_barrier_to_nonradiative_capture_eV": 0.34, "emission_peak_if_radiative_eV": 1.17, "emission_width_at_300_K_eV": 0.56}}, "structure": {"cell": {"a": 7.565, "b": 3.702, "c": 8.61, "beta": 107.87}, "sites": [["K", "2e", 0.203, 0.25, 0.3039], ["Hf", "2e", 0.3259, 0.25, 0.8231], ["S", "2e", 0.657, 0.25, 0.3662], ["S", "2e", 0.6822, 0.25, 0.9657], ["F", "2e", 0.0506, 0.25, 0.7591]], "relaxed_in": "r²SCAN", "starting_structure": "a guess, made by putting other elements into another crystal's structure, and relaxing or resizing it with learned potentials"}, "ground_state": {"method": "r²SCAN", "program": "our DFT code", "energy_above_hull_meV_per_atom": 0, "magnetic_order": "none"}, "notes_on_the_results": {"notes": ["Charges from +3 to −1 were calculated, in a supercell of 50 atoms whose images lie 10.3 Å apart. There, at one mean-value k-point, away from Γ, VASP relaxed 17 defect structures with PBEsol, and then, with r²SCAN, the best at each charge that the defect held. A relaxation stops, often at its first step in the second functional, once it is predicted to gain under 4 meV more in the first or 8 meV in the second, and that gain is counted. One that runs out of steps may have up to 50 meV left. The size correction (after Kumagai and Oba) uses a static permittivity of 6 to 27 by axis. Of two sites it is on the one that is lowest at a charge of −1, by 0.62 eV in PBEsol. Its other charges were started only there, and on another site its levels may differ.", "Aligned by the mean electrostatic potential, HSE06's valence-band top lies 0.34 eV below r²SCAN's, and its conduction-band bottom 0.20 eV above r²SCAN's, whose gap is 2.21 eV with the supercell's settings. These values leave out spin–orbit coupling, which hardly changes the ground state's gap. Unless it is said below, a deep level stays put while those edges move, so its depth changes by that edge's shift.", "The formation energies and levels are from single points in our DFT code with r²SCAN, at the same k-point, on the structures that VASP relaxed: the perfect cell's and the defect's at charges of +3, +2, +1, 0 and −1, and also as the trapped hole distorts it. The elements' energies are our DFT code's too, as the chemical potentials are. The structures, the spins, the orbitals that decide which states count and the relaxation that follows a capture are VASP's. So are r²SCAN's own gap and band edges above, and the energy by which the perfect crystal traps a carrier, which therefore compares only roughly with the energies here.", "The level (+3/+1) is where those two charges cross, but the charge +2 may be stable between them, since its electron might trap itself in so polar a crystal, and no distortion that would trap it was calculated. The charge of +1 may not be stable at all, since the state at a charge of +2 may lie lower. At the level (0/−1) the hole is localised on a pair of S that were 3.61 Å apart. Its energy is taken from the orbital that it empties, in the distorted cell with that orbital filled, since r²SCAN would spread it out, and moves with the valence-band top from r²SCAN to HSE06.", "At a charge of −1, it has 3 Hf at 2.05 to 2.10 Å, where S had 3 Hf at 2.60 Å and 2 K at 3.29 Å (of which 2 K are now 3.81 to 3.87 Å away), and lies 0.7 Å off the site. At a charge of +1, it has 3 Hf at 1.97 to 2.10 Å and 1 K at 3.39 Å, where S had 3 Hf at 2.60 Å and 2 K at 3.29 Å (of which 1 K is now 3.99 Å away), and lies 0.7 Å off the site, and one S atom has moved 0.8 Å towards the defect's site, and two S have formed a bond of 2.14 Å. At a charge of +3, it has 1 S at 1.79 Å and 3 Hf at 2.16 Å, where S had 3 Hf at 2.60 Å and 2 K at 3.29 Å (of which 2 K are now 3.88 to 4.79 Å away), and lies 1.6 Å off the site, and one F atom has moved 2.1 Å towards the defect's site, and two S have formed a bond of 2.12 Å. At a charge of 0 the defect has the localised hole. It is shared by two S, which close from 3.61 to 3.15 Å and hold 51% and 23% of its orbital.", "At a charge of 0 the defect can capture an electron from the conduction-band bottom, which frees 2.19 eV. The atoms then move, by 4.5 amu^½ Å in mass-weighted distance, and give 1.01 eV to phonons, so the emission peaks at 1.17 eV. Of that relaxation, 0.28 eV is the correction for the cell's size, mostly for the ions' polarisation beyond it. The motion and its forces are only those within the cell. By the forces that set off that motion, the phonons' mean energy is 27 meV, and so the Huang–Rhys factor is 38. That makes the band 0.39 eV wide at half its height in the cold, and 0.56 eV at 300 K. The two states' parabolas cross 0.34 eV up, which is the classical barrier to capture without light. Any error in HSE06's gap passes into these energies. Stiff modes rule the phonons' mean energy, so the Huang–Rhys factor is a lower bound. In our tests in GaN, this method's emission peaks were 0.15 to 0.9 eV too low.", "A state at a charge of +2 isn't counted, since this method can't put a further, loosely held hole on the same footing as the trapped first one.", "By this method a hole also traps itself in the perfect crystal, by 0.26 eV, so no more than the rest of its depth binds it to the defect.", "By this method, the last hole at a charge of +3 is bound hardly more deeply, if at all, than one that traps itself in the perfect crystal, which gains 0.26 eV with its self-interaction avoided. So it may belong or pass to the host, and that charge may not be stable. The charge 0 is stable by only 0.02 eV, which is within this method's error, so it may not be stable at all. No charge more positive than +3 was calculated, though it may reach one, so a level may be missing, and the formation energy too high. Only the nearest neighbours are listed, so longer bonds may be left out. HSE06 often makes so wide a gap too narrow, by a few tenths of an eV or, in the widest, by over 2 eV, so levels may lie further from one edge or both than is given, and one just inside the true gap may be missed. The edges' error also passes into the formation energies of charged states, and of those with a shallow or localised carrier.", "With two or more holes, this defect may have a lower structure than the search found, since the atoms around it can then bond or move in more ways than were tried. So the values that this is likeliest to change aren't given, and the others are for the structures that were found."]}, "run_times": {"this_property": ["Our DFT code, r²SCAN single point (10 atoms, 36 k-points): 15 s on 4 vCPUs (Intel Xeon).", "Our DFT code, HSE06 single point with band energies (10 atoms, 48 k-points, bands at 2 k-points): 1.9 min on 16 vCPUs (Intel Xeon).", "Our DFT code, r²SCAN single point with band energies (10 atoms, 80 k-points, bands at 4 k-points): 20 s on 4 vCPUs (Intel Xeon).", "Our DFT code, r²SCAN DFPT Γ-point phonons, permittivity and Born charges with their ground state (10 atoms, 72 k-points, further k-points of its own for the field's response): 42 s on 16 vCPUs (AMD EPYC).", "pydefect, finite-size charge corrections, 29 runs: 2 to 3 s each on 4 vCPUs, summing to 63 s.", "Our DFT code, r²SCAN single point, 7 runs (50 atoms, 1 k-point): from 19 s to 53 s (both of those: charged cell) on 4 vCPUs (Intel Xeon), summing to 4.0 min.", "Our DFT code, r²SCAN single point with band energies (10 atoms, 80 k-points, bands at 15 k-points): 25 s on 4 vCPUs (Intel Xeon).", "Its runs, timed or not, include those on the perfect crystal, and any on an element, but not those behind its hull of competing phases."]}}